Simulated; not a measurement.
{"formula": "PbSe", "space_group": "Fm-3m", "property": "a dopant's or impurity's charge states, levels and formation energy", "of": {"defect": "interstitial Mn"}, "series": ["Guests between the atoms in PbSe (Fm-3m)", "Mn between the atoms in different crystals"], "results": {"r²SCAN+rVV10": {"method": {"name": "r²SCAN+rVV10 supercell at one k-point, searched from several starting structures in PBEsol, corrected for its size, and set against HSE06's band edges, with the energies of the states that are stable or nearly so from a larger supercell of 128 atoms at four k-points", "program": "VASP 6.6.1 for the supercells and the alignment of the band edges, and our DFT code for the host's permittivities, gap in HSE06 and competing phases, with our own scripts for the search, the relaxations and the size correction", "known_error": "As it's run here, against 10 measured levels of interstitials (all in Si or Ge), this method was 0.08 eV off on average, or 7% of the gap (18% at worst), where guessing mid-gap is 27% off. Any that it didn't find in the gap (2) count as at its edge. That passed our mark. For impurities of all sorts it missed our pass mark in Ge, since it lacked over a fifth of the levels and it often mistook the change from one guest to another: 29 levels were 24% of the gap off on average, and mostly too high. The tests of the method as it's run here weren't blind: the calculation, and our rules for which values count, were refined after results on those cases had been seen, though nothing was fitted to them. Formation energies were checked only for 8 interstitial 3d metals in Si, and were 0.43 eV (16%) from measured ones on average, and mostly too low.", "formation_energies": "They are VASP's, all lowered by 0.03 eV, which is our DFT code's difference from it on single points at a charge of +2, each with its own elements. That is because VASP's PAW files here are lighter."}, "values": {"host_band_gap_in_HSE06_eV": 0.72, "stable_charges": [2, 1], "further_charges_may_be_stable": true, "transition_levels": [{"charges": "+2/+1", "above_valence_band_eV": null, "below_conduction_band_eV": null}], "formation_energy_with_fermi_level_at_valence_band_top_eV": {"+2": -0.01, "+1": null}, "formation_energy_with_fermi_level_in_mid_gap_eV": 0.71, "growth_for_these_energies": {"favours_the_defect": "most", "chemical_potentials_from_elements_at_0_K_eV": {"Mn": -0.66}, "in_equilibrium_with": ["elemental Pb", "solid MnSe from the Materials Project"]}, "unpaired_electrons": {"+2": 5}}, "bader_charges": {"method": "Bader's partition of r²SCAN+rVV10's density in our DFT code, on VASP's structures and spins, in units of e. They are usually much smaller than formal charges.", "by_the_cell's_charge": {"+2": {"guest": 1.02, "nearest_neighbours": [{"element": "Pb", "count": 4, "mean_charge": 0.9, "in_the_perfect_crystal": 0.96}, {"element": "Se", "count": 4, "mean_charge": -0.97, "in_the_perfect_crystal": -0.96}]}}}, "second_code": {"method": "Our DFT code repeated the stable states in r²SCAN+rVV10 as single points on VASP's structures and spins, with its own PAW files and its own energies of the elements. It then searched each for a lower electronic state, with the spin free and the atoms held. The structures, the band edges, any change in a larger supercell and any hydrogen-like estimate are taken from the first calculation, so those aren't checked.", "formation_energy_from_the_elements_in_mid_gap": {"VASP_eV": 0.08, "dft_eV": 0.06}, "search_by_charge": {"+2": "It found no state more than 0.05 eV lower."}}}, "HSE06": {"method": {"name": "HSE06 supercell at one k-point, with the atoms relaxed from where r²SCAN+rVV10 left them after a search in PBEsol, and corrected for its size, with r²SCAN+rVV10's changes of energy in a larger supercell of 128 atoms at four k-points", "program": "Our DFT code, after the semilocal runs in VASP 6.6.1, with our own scripts for the search, the relaxations and the size correction", "known_error": "As it's run here, against 9 measured levels of interstitials (all in Si or Ge), this method was 0.13 eV off on average, or 12% of the gap (28% at worst), where guessing mid-gap is 26% off. Any that it didn't find in the gap (2) count as at its edge. That missed our pass mark, since it lacked over a fifth of the levels. It gave no value for 1 more. For impurities of all sorts it missed our pass mark in Ge, since it lacked over a fifth of the levels and it often mistook the change from one guest to another: 30 levels were 24% of the gap off on average, and mostly too high. The tests of the method as it's run here weren't blind: the calculation, and our rules for which values count, were refined after results on those cases had been seen, though nothing was fitted to them."}, "values": {"host_band_gap_eV": 0.72, "stable_charges": null, "transition_levels": [{"charges": "+2/+1", "above_valence_band_eV": null, "below_conduction_band_eV": null}, {"charges": "+1/0", "above_valence_band_eV": null, "below_conduction_band_eV": null}]}}, "DD-RSH-CAM": {"method": {"name": "DD-RSH-CAM supercell at one k-point, with the atoms relaxed from where r²SCAN+rVV10 left them after a search in PBEsol, and corrected for its size, with r²SCAN+rVV10's changes of energy in a larger supercell of 128 atoms at four k-points", "program": "Our DFT code, after the semilocal runs in VASP 6.6.1, with our own scripts for the search, the relaxations and the size correction", "known_error": "As it's run here, against 9 measured levels of interstitials (all in Si or Ge), this method was 0.23 eV off on average, or 20% of the gap (54% at worst), and mostly too high, where guessing mid-gap is 26% off. Any that it didn't find in the gap (2) count as at its edge. That missed our pass mark, since it lacked over a fifth of the levels. It gave no value for 1 more. For impurities of all sorts it missed our pass mark in Ge, since it lacked over a fifth of the levels and it often mistook the change from one guest to another: 30 levels were 23% of the gap off on average, and mostly too high. The tests of the method as it's run here weren't blind: the calculation, and our rules for which values count, were refined after results on those cases had been seen, though nothing was fitted to them."}, "values": {"host_band_gap_eV": 0.54, "stable_charges": null, "transition_levels": [{"charges": "+2/+1", "above_valence_band_eV": null, "below_conduction_band_eV": null}, {"charges": "+1/0", "above_valence_band_eV": null, "below_conduction_band_eV": null}]}}}, "agreement": "This defect has settled charges or levels only in r²SCAN+rVV10, so no other functional confirms them.", "formation_energy_from_the_elements_in_mid_gap": {"about": "The guest comes from its element at 0 K, and any atom that it replaces returns to its own, so no compound limits their chemical potentials. The Fermi level is in the middle of HSE06's gap, and each method has its own lowest charge there. The elements have r²SCAN's structures and magnetic orders in each method, but for weak moments and moves worth under 0.05 eV, and any change that r²SCAN found in a larger supercell is added in each. Unless it's noted otherwise, the r²SCAN and rev-vdW-DF2 values are VASP's, shifted by our DFT code's difference from it on single points in r²SCAN. The HSE06 value comes from the same code and supercells as its levels, with no dispersion forces. The rev-vdW-DF2 value comes from single points in VASP on r²SCAN's structures and spins, at each charge within 0.5 eV of the lowest in r²SCAN. HSE06's and rev-vdW-DF2's formation energies haven't been checked against measurements.", "r²SCAN+rVV10": {"program": "VASP, shifted towards our DFT code", "charge": 2, "energy_eV": 0.06}, "HSE06": {"no_value": "It isn't settled in this method."}, "rev-vdW-DF2": {"program": "VASP, shifted towards our DFT code", "charge": 2, "energy_eV": 0.78}, "agreement": {"on_the_sign": "too near zero to tell", "spread_eV": 0.72, "spread_as_percent_of_the_mean_size": 171}}, "explaining_quantities": {"about": "These are for the first supercell, and the charges that came out stable, except those whose energy is only an estimate. Each functional relaxes from the last one's structure, and stops once it's predicted to gain under 8 meV more (16 in r²SCAN, after its first step), so distances may be a few hundredths of an Å off its own minimum, or still the last one's. One k-point can split bonds that should be equal, by as much as 6% for a soft centre in a narrow gap, and so a splitting of that size doesn't show a real distortion. A guest's move off its site may be false too. Orbitals are Kohn–Sham ones at the supercell's one k-point, which misses the band edges, and count from that functional's own valence-band top with no correction for the cell's charge, so they aren't transition levels. The nearest atoms needn't all be bonded.", "host_band_edges_on_r²SCAN+rVV10's_structure_with_the_mean_potentials_aligned": {"r²SCAN+rVV10": {"valence_band_top_eV": 0.0, "conduction_band_bottom_eV": 0.57}, "HSE06": {"valence_band_top_eV": -0.12, "conduction_band_bottom_eV": 0.6}}, "host_static_permittivity_in_r²SCAN_principal_values": [215.4, 215.4, 215.4], "r²SCAN+rVV10": {"moments_and_shares": "within VASP's atomic spheres", "by_charge": {"+2": {"nearest_atoms_Å": {"Se": [2.55, 2.55, 2.56, 2.56], "Pb": [3.03, 3.04, 3.04, 3.05]}, "largest_move_of_a_host_atom_Å": 0.4, "the_cell's_moment_μB": 5, "moment_on_the_guest_μB": 4.2, "highest_filled_orbital": {"eV": -0.35, "percent_on_the_guest": 3}, "lowest_empty_orbital": {"eV": 0.8, "percent_on_the_guest": 3}}}}, "HSE06": {"moments_and_shares": "Hirshfeld's and Voronoi's, in our DFT code", "by_charge": {"+2": {"is_settled": false, "nearest_atoms_Å": {"Se": [2.56, 2.56, 2.57, 2.57], "Pb": [3.05, 3.05, 3.05, 3.06]}, "largest_move_of_a_host_atom_Å": 0.41, "the_cell's_moment_μB": 5, "moment_on_the_guest_μB": 4.37, "highest_filled_orbital": {"eV": -0.4, "percent_on_the_guest": 1}, "lowest_empty_orbital": {"eV": 0.97, "percent_on_the_guest": 2}}}}, "DD-RSH-CAM": {"moments_and_shares": "Hirshfeld's and Voronoi's, in our DFT code", "by_charge": {"+2": {"is_settled": false, "nearest_atoms_Å": {"Se": [2.6, 2.6, 2.61, 2.61], "Pb": [3.05, 3.07, 3.07, 3.07]}, "largest_move_of_a_host_atom_Å": 0.43, "the_cell's_moment_μB": 5, "moment_on_the_guest_μB": 4.57, "highest_filled_orbital": {"eV": -0.43, "percent_on_the_guest": 1}, "lowest_empty_orbital": {"eV": 0.77, "percent_on_the_guest": 3}}}}}, "structure": {"host": {"relaxed_in": "r²SCAN+rVV10", "relaxed_by": "our DFT code", "cell": {"a": 6.141}, "sites": [["Pb", "4a", 0, 0, 0], ["Se", "4b", 0.5, 0.5, 0.5]], "starting_structure": "a measured one from the Crystallography Open Database"}, "defect_in_r²SCAN+rVV10": {"supercell_vectors_Å": [[9.211, 0.0, -9.211], [0.0, 9.211, -9.211], [9.211, 9.211, 0.0]], "the_16_nearest_atoms_from_the_guest_by_charge_Å": {"+2": [["Se", -1.49, 1.45, 1.48], ["Se", 1.49, 1.44, -1.5], ["Se", -1.48, -1.46, -1.49], ["Se", 1.49, -1.46, 1.48], ["Pb", 1.76, 1.75, 1.74], ["Pb", -1.76, -1.79, 1.72], ["Pb", -1.77, 1.73, -1.78], ["Pb", 1.73, -1.79, -1.76], ["Pb", -1.55, 4.57, 1.5], ["Pb", 1.51, 4.57, -1.56], ["Pb", -1.56, 1.51, 4.58], ["Pb", 4.59, 1.51, -1.57], ["Pb", 1.53, -1.57, 4.6], ["Pb", -4.62, 1.52, 1.53], ["Pb", 4.61, -1.57, 1.52], ["Pb", 1.54, -4.62, 1.52]]}}}, "notes": {"on all the methods": ["Charges from +5 to +1 were calculated, in a supercell of 54 atoms whose images lie 13.0 Å apart. There, at one mean-value k-point, away from Γ, VASP relaxed 69 defect structures with PBEsol, and then, with r²SCAN+rVV10, the best at each charge that the defect held. A relaxation stops, often at its first step in the second functional, once it is predicted to gain under 4 meV more in the first or 8 meV in the second (16 after its first step), and that gain is counted. One that runs out of steps may have up to 50 meV left. The size correction (after Kumagai and Oba) uses a static permittivity of over 200. Of the structures in PBEsol, 40 began from random places, at charges of +2 and +1, and 22 of these came to no usable end. An earlier best structure at each such charge was also relaxed further in PBEsol, towards a tolerance of 0.2 meV. Where PBEsol left other forms near the best there, the lowest few were relaxed in r²SCAN+rVV10 too. That stage found no clearly lower state that is counted.", "Only its likeliest places and some random ones were calculated, so a lower one may have been missed.", "A guest that takes a host atom's site, and leaves that atom between the others, can count as this defect too, but the search often misses such forms. The values aren't compared with those of the two as separate defects, which may cost less.", "Only the nearest neighbours are listed, so longer bonds may be left out.", "Every value leaves out spin–orbit coupling, which in r²SCAN+rVV10 narrows the host's gap by 0.54 eV (95%).", "The host was relaxed with its symmetry kept. On a coarser k-mesh that both codes took, VASP's gap with the supercell's PAW files differs from our DFT code's in HSE06 by +0.020 eV (+2.7%), and in DD-RSH-CAM by +0.061 eV (+11.4%). The conduction-band bottom is set by our DFT code's gap, so depths below it from VASP's cells would change by as much against VASP's own.", "DD-RSH-CAM's share of exact exchange comes from the electronic permittivity in r²SCAN, and wasn't made self-consistent. Fitted to the screening in the random-phase approximation on r²SCAN's bands, its inverse range is 1.19 Å⁻¹.", "Spin–orbit coupling closes the host's gap in r²SCAN, or nearly does, and may invert its bands, so that gap's change may understate how far the edges move.", "The search can still miss a lower structure. In 91 settled defects of a random sample, twelve further random starting structures at each charge that they held lowered the least energy at some Fermi level by over 0.1 eV in 11, in r²SCAN's first supercell. The median of those falls was 0.4 eV (17% of the gap), and the largest 1.9 eV. Counting unstable charges too, 27 of 424 states fell by over 0.1 eV. This record's search had one more round than was tested there, and how often that still misses a structure wasn't measured.", "To scale any error here, 0.1 eV is 14% of this crystal's gap in HSE06. The tests and other runs of ours that the methods' notes cite mostly used earlier builds of the programs."], "on r²SCAN+rVV10": ["Aligned by the mean electrostatic potential, HSE06's valence-band top lies 0.12 eV below r²SCAN+rVV10's, and its conduction-band bottom 0.03 eV above r²SCAN+rVV10's, whose gap is 0.57 eV with the supercell's settings. Unless it is said below, a deep level stays put while those edges move, so its depth changes by that edge's shift.", "With r²SCAN+rVV10, VASP also relaxed the states that are stable or nearly so in a larger supercell, of 128 atoms whose images lie 17.4 Å apart, and corrected them likewise. That changed their energies by −0.02 eV at +2 and +0.17 eV at +1. In that cell they and the perfect crystal were last relaxed with four k-points in place of one, which by itself changed their energies by up to 0.01 eV, except that a state with a trapped or a widely spread carrier kept one, and takes that change from a state without it. The results include those changes, while the structures are the first cell's. Any other charge takes the change of the nearest one that was repeated. Counting from the valence-band top, the first cell alone gave (+2/+1) not settled; (+1/0) not settled.", "The level (+2/+1) isn't given: a further electron may well be held like the one before it, but this method can't show how deeply. It isn't known whether the defect can turn negative.", "At a charge of +2, with five unpaired electrons and 93% of the atoms' spin on one Mn, it has 4 Se at 2.55 Å and 4 Pb at 3.04 Å.", "From its element at 0 K, whatever else that would form, it costs 0.65 eV less.", "Where Mn has a partly filled d or f shell, its levels are less sure, since r²SCAN misplaces such a shell.", "These further numbers aren't settled. By r²SCAN+rVV10's own states, at +5, +3, +2 and +1, (+2/+1) lies 0.37 eV inside the conduction band. A carrier in a wide orbital is counted from its band edge there, and moves with it from r²SCAN to HSE06. The energy of so spread an electron depends on the cell. At its one k-point, the perfect crystal's lowest empty level lies 0.33 eV above the conduction-band bottom.", "Whether a charge more negative than +1 is stable isn't known, since that turns on an energy that this method can't give.", "These numbers aren't settled, and are only for information. With the Fermi level at the valence-band top, the formation energy came out at 0.71 eV or less at a charge of +1 and 1.43 eV or less at 0. A bound isn't a run's energy, but that of the next charge with a weakly bound carrier added.", "No formation energy is given at a charge of +5 or +3, where the spin that lay lowest in PBEsol had some of its charge in a band, so that the one that was kept may be an excited state.", "The chemical potentials rest on energies at 0 K in r²SCAN+rVV10, by our DFT code, of the elements, the host and any competing phases, each relaxed within its symmetry and searched for lower magnetic states in small cells. Those phases were picked from lists of known and predicted crystals by earlier calculations and learned potentials' estimates, so one may have been missed. Unmeasured cells that seem to be only the host with a little of the guest weren't counted."], "on HSE06": ["Our DFT code then relaxed the perfect cell and six of the defect's structures in HSE06, on the same lattice but without dispersion forces. The perfect cell's atoms hardly moved. The valence-band top is the perfect cell's highest level, moved by HSE06's step from its k-point to the true top, and the gap of 0.7 eV is HSE06's by our DFT code.", "At each structure's end our DFT code searched for a lower electronic state, with the net spin free. The atoms were held in that search, so it can miss a state that is lower only once they have moved. At a charge of +5 it found a state 2.36 eV lower, with a net moment of 4.0 μB, which isn't counted, since a carrier is in a band or a wide orbital there, which gains too much by exchange with itself in so small a cell.", "With r²SCAN+rVV10, VASP also relaxed the states that are stable or nearly so in a larger supercell, of 128 atoms whose images lie 17.4 Å apart, and corrected them likewise. That changed their energies by −0.02 eV at +2 and +0.17 eV at +1. In that cell they and the perfect crystal were last relaxed with four k-points in place of one, which by itself changed their energies by up to 0.01 eV, except that a state with a trapped or a widely spread carrier kept one, and takes that change from a state without it. HSE06 wasn't run in that cell, and its energies at those charges are given the same changes. Any other charge takes the change of the nearest one that was repeated.", "As the Fermi level rises through the gap, the defect's charge seems to go from +2 to +1, then 0. (+2/+1) isn't settled: at a charge of +1, a further electron may well be held like the one before it, but this method can't show by how much. (+1/0) isn't settled: at a charge of +1, a further electron may well be held like the one before it, but this method can't show by how much. It isn't known whether the defect can turn negative.", "Counting from the valence-band top, the study from r²SCAN+rVV10's energies, in the same gap, has (+2/+1) not settled; (+1/0) not settled. Not all of that study's levels are settled.", "At a charge of +2, with five unpaired electrons and 87% of the atoms' spin on one Mn, it has 4 Se at 2.57 Å and 4 Pb at 3.05 Å.", "In HSE06 some of the charge is in a band at a charge of +3, so that state is left out.", "The defect's own relaxation in HSE06 gained 0.07 eV at +5, 0.01 eV at +2 and 0.01 eV at +1.", "Where Mn has a partly filled d or f shell, its levels are less sure, since its starting structures and spins come from semilocal functionals, and a hybrid too can misplace such a shell.", "These further numbers aren't settled. By HSE06's own states, at +5, +3, +2 and +1, (+2/+1) lies 0.31 eV inside the conduction band. The energy of so spread an electron depends on the cell. At its one k-point, the perfect crystal's lowest empty level lies 0.36 eV above the conduction-band bottom, and the electron gains up to 0.08 eV by exchange with itself."], "on DD-RSH-CAM": ["Our DFT code then relaxed the perfect cell and six of the defect's structures in DD-RSH-CAM, on the same lattice but without dispersion forces. The perfect cell's atoms hardly moved. The valence-band top is the perfect cell's highest level, moved by DD-RSH-CAM's step from its k-point to the true top, and the gap of 0.5 eV is DD-RSH-CAM's by our DFT code. DD-RSH-CAM's share of exact exchange falls from 100% at short range to 6% at long range, which is the inverse of the crystal's electronic permittivity, and is half way between at 0.4 Å.", "At each structure's end our DFT code searched for a lower electronic state, with the net spin free. The atoms were held in that search, so it can miss a state that is lower only once they have moved. For the states that count it found none more than 0.03 eV lower.", "With r²SCAN+rVV10, VASP also relaxed the states that are stable or nearly so in a larger supercell, of 128 atoms whose images lie 17.4 Å apart, and corrected them likewise. That changed their energies by −0.02 eV at +2 and +0.17 eV at +1. In that cell they and the perfect crystal were last relaxed with four k-points in place of one, which by itself changed their energies by up to 0.01 eV, except that a state with a trapped or a widely spread carrier kept one, and takes that change from a state without it. DD-RSH-CAM wasn't run in that cell, and its energies at those charges are given the same changes. Any other charge takes the change of the nearest one that was repeated.", "As the Fermi level rises through the gap, the defect's charge seems to go from +2 to +1, then 0. (+2/+1) isn't settled: at a charge of +1, a further electron may well be held like the one before it, but this method can't show by how much. (+1/0) isn't settled: at a charge of +1, a further electron may well be held like the one before it, but this method can't show by how much. It isn't known whether the defect can turn negative.", "Counting from the valence-band top, the study from r²SCAN+rVV10's energies, in HSE06's gap of 0.7 eV, has (+2/+1) not settled; (+1/0) not settled. Not all of that study's levels are settled.", "At a charge of +2, with five unpaired electrons and 91% of the atoms' spin on one Mn, it has 4 Se at 2.61 Å and 4 Pb at 3.07 Å.", "In DD-RSH-CAM some of the charge is in a band at a charge of +5 and +3, so those are left out.", "The defect's own relaxation in DD-RSH-CAM gained 0.04 eV at +2 and 0.04 eV at +1.", "Where Mn has a partly filled d or f shell, its levels are less sure, since its starting structures and spins come from semilocal functionals, and a hybrid too can misplace such a shell.", "These further numbers aren't settled. By DD-RSH-CAM's own states, at +5, +3, +2 and +1, (+2/+1) lies 0.30 eV inside the conduction band. The energy of so spread an electron depends on the cell. At its one k-point, the perfect crystal's lowest empty level lies 0.36 eV above the conduction-band bottom, and the electron gains up to 0.10 eV by exchange with itself."]}, "run_times": ["HSE06 single point, with a search for lower states, in our DFT code (54 atoms): 352 s on 8 vCPUs (AMD EPYC).", "HSE06 relaxation, with a search for lower states, in our DFT code, 7 runs (54 to 55 atoms): 225 to 1,801 s each on 8 vCPUs (AMD EPYC, Intel Xeon).", "HSE06 band edges of the host in our DFT code (2 atoms): 8 s on 16 vCPUs (AMD EPYC).", "DD-RSH-CAM single point, with a search for lower states, in our DFT code (54 atoms): 662 s on 8 vCPUs (Intel Xeon).", "DD-RSH-CAM relaxation, with a search for lower states, in our DFT code, 7 runs (54 to 55 atoms): 717 to 3,250 s each on 8 vCPUs (AMD EPYC, Intel Xeon).", "DD-RSH-CAM band edges of the host in our DFT code (2 atoms): 8 s on 16 vCPUs (AMD EPYC).", "HSE06 single point of a reference in our DFT code (29 atoms): 716 s on 8 vCPUs (AMD EPYC).", "r²SCAN+rVV10 single point, with a search for lower states, in our DFT code, 2 runs (54 to 55 atoms): 171 to 175 s each on 8 vCPUs (Intel Xeon).", "r²SCAN+rVV10 single point of a reference in our DFT code (29 atoms): 79 s on 8 vCPUs (AMD EPYC)."]}